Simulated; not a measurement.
{"reaction": "WCl3(OiPr)3 → WCl2(OiPr)3 + Cl", "what": "Loss of Cl from trichlorotriisopropoxotungsten as a radical, in the gas", "ligands": {"OiPr": "isopropoxo"}, "about": "Each species is calculated as one uncharged molecule in vacuum, in its lowest form found, whatever its form in a real solid, liquid or vapour. Molecules are chosen to fill series, and some have never been made.", "series": ["Loss of Cl from WCl3Z3 as a radical, in the gas", "Loss of Cl from WClₙ(OiPr)₆₋ₙ as a radical, in the gas"], "method": {"program": "The DFT code, in Gaussian basis sets, with all electrons and scalar relativity (X2C).", "structures": "Shapes, conformers and spins were searched with the learned potential OrbMol-v2. The lowest few of each spin were then relaxed in PBE0-D3(BJ), which also gave the harmonic vibrations. That used x2c-TZVPPall on C and H, and the energies' basis on other atoms.", "energies": "Single points on those structures, each with a search for lower electronic states, in x2c-TZVPPall (quadruple zeta from K on) with added diffuse functions, and with no counterpoise correction. Open shells are unrestricted, and so is a singlet where that lowers it. Each species has the spin that is lowest in ωB97M-V, which is the main method. ωB97M(2) is a double hybrid. Its second-order term can fail badly for a partly filled d shell, above all in the first row.", "thermal_terms": "An ideal gas at 1 bar, of rigid rotors with PBE0-D3(BJ)'s unscaled harmonic vibrations. The entropy of modes under about 100 cm⁻¹ is damped by Grimme's formula. Only one conformer counts, so entropies and free energies of floppy molecules are rough. All the methods share these terms, and the spin–orbit shift.", "charges_and_bond_orders": "Intrinsic charges and spin populations come from the DFT code's own form of intrinsic atomic orbitals, and bond orders are Wiberg–Mayer indices in similar orbitals.", "spin_orbit_coupling": "Its shift is that of self-consistent two-component PBE0, in a triple-zeta basis with spin–orbit core potentials on heavy atoms. A light degenerate radical has its first-order lowering instead, and a free F, Cl or Br atom has its hydride's shift plus that lowering (an atom's from the DFT code's built-in PBE atom)."}, "check_against_measurements": "On 30 measured transition metals' bond enthalpies (nearly all to F, Cl or methyl, and none of them to Zr or Hf), ωB97M-V is off by a mean of 18 kJ/mol (4.8%), and passes the marks that were set beforehand. Its changes between like molecules are 23% off, and 47 of the 49 clear ones have the right sign. The other methods' mean errors are PBE0-D3(BJ) 3.7%, r²SCAN-D4 6.2%, ωB97M(2) 5.3%, CCSD(T) 3.8% on 25. CCSD(T)'s leaves out 1 case with a free Cu atom or opposed spins, withheld by a rule made after this check showed that such values can be far off.", "check_of_the_search": "Of 139 random reactions that were searched again, with 2.5 times the effort and other random starts, 0 of 263 species and 2 of 32 saddles came out over 4 kJ/mol lower. The largest fall in a barrier was 41 kJ/mol (13%). The reaction enthalpies moved by a mean of 0.1 kJ/mol (0.04%). That leaves out 1 whose repeat hadn't ended.", "doubts": ["Some of these results are doubtful; see the notes after them."], "products_less_reactants": {"enthalpy_at_298_K_kJ_per_mol": {"ωB97M-V": 279.5, "PBE0-D3(BJ)": 298.0, "r²SCAN-D4": 325.7, "ωB97M(2)": 305.5}, "agreement": "The 4 values agree on its sign. They span 46 kJ/mol, or 17% of ωB97M-V's.", "its_parts_kJ_per_mol": {"ωB97M-V electronic energy": 289.3, "spin–orbit shift": -6.3, "PBE0-D3(BJ) zero-point energy": -6.4, "heating to 298 K": 2.9}, "PBE0-D3(BJ)_entropy_at_298_K_J_per_mol_K": 152, "ωB97M-V_Gibbs_energy_at_1_bar_kJ_per_mol": {"298 K": 234, "500 K": 204, "700 K": 173}, "D3(BJ)_dispersion's_part_of_PBE0's_value_kJ_per_mol": 16.3}, "the_broken_bond_in_PBE0-D3(BJ)": {"ligand": "Cl", "distances_Å": {"W–Cl": 2.39}, "bond_order": 0.66, "relaxed_force_constant_N_per_m": 145, "ligand's_intrinsic_charge_e": -0.44, "ligand's_Bader_charge_e": -0.59, "electronic_energy_to_part_the_unrelaxed_fragments_kJ_per_mol": 397, "their_relaxation_afterwards_kJ_per_mol": {"the rest": -89, "the ligand": 0}}, "ceilings_on_the_rate": {"method": "A rough ceiling, as no path was searched: the equilibrium constant, times the rate at which the two products would rejoin if every collision of hard spheres 5 Å across did so, and at most kT/h. A barrier to rejoining, a change of spin or the need to line up makes the real rate lower, perhaps by powers of ten. It's the forward rate alone, in the high-pressure limit, so a small molecule at a reactor's pressure can be far slower, and a surface far faster. The rates aren't checked against measurements, and an error of 10 kJ/mol changes one 8-fold at 300 °C. The methods share their entropies, whose error can be tenfold too, and isn't in the spread.", "200 °C": {"log10_of_the_rate_per_s": {"ωB97M-V": -13.1, "PBE0-D3(BJ)": -15.1, "r²SCAN-D4": -18.2, "ωB97M(2)": -16.0}, "spread_across_methods_in_powers_of_ten": 5.1, "in_ωB97M-V": {"set_by": "the products' parting", "ΔH_kJ_per_mol": 280, "log10_of_the_prefactor_of_exp(−ΔH/RT)_per_s": 17.8}}, "300 °C": {"log10_of_the_rate_per_s": {"ωB97M-V": -7.8, "PBE0-D3(BJ)": -9.4, "r²SCAN-D4": -12.0, "ωB97M(2)": -10.1}, "spread_across_methods_in_powers_of_ten": 4.2, "in_ωB97M-V": {"set_by": "the products' parting", "ΔH_kJ_per_mol": 280, "log10_of_the_prefactor_of_exp(−ΔH/RT)_per_s": 17.7}}, "400 °C": {"log10_of_the_rate_per_s": {"ωB97M-V": -4.0, "PBE0-D3(BJ)": -5.4, "r²SCAN-D4": -7.6, "ωB97M(2)": -6.0}, "spread_across_methods_in_powers_of_ten": 3.6, "in_ωB97M-V": {"set_by": "the products' parting", "ΔH_kJ_per_mol": 280, "log10_of_the_prefactor_of_exp(−ΔH/RT)_per_s": 17.7}}}, "species": [{"species": "WCl3(OiPr)3", "name": "trichlorotriisopropoxotungsten", "formula": "C9H21Cl3O3W", "spin": "singlet", "starts_relaxed": {"by the learned potential": 48, "by DFT, until clearly higher": 3}, "in_PBE0-D3(BJ)": {"bonds_to_the_centre": [{"ligand": "Cl", "count": 1, "distances_Å": {"W–Cl": 2.38}, "bond_order": 0.71, "relaxed_force_constant_N_per_m": 160, "ligand's_intrinsic_charge_e": -0.44}, {"ligand": "Cl", "count": 1, "distances_Å": {"W–Cl": 2.39}, "bond_order": 0.66, "relaxed_force_constant_N_per_m": 145, "ligand's_intrinsic_charge_e": -0.44}, {"ligand": "Cl", "count": 1, "distances_Å": {"W–Cl": 2.319}, "bond_order": 0.78, "relaxed_force_constant_N_per_m": 196, "ligand's_intrinsic_charge_e": -0.36}, {"ligand": "OiPr", "count": 1, "distances_Å": {"W–O": 1.84}, "bond_order": 1.04, "relaxed_force_constant_N_per_m": 425, "ligand's_intrinsic_charge_e": -0.18}, {"ligand": "OiPr", "count": 2, "distances_Å": {"W–O": 1.824}, "bond_order": 1.09, "relaxed_force_constant_N_per_m": 481, "ligand's_intrinsic_charge_e": -0.15}], "angles_degrees": {"Cl–W–Cl": [87, 89, 177], "Cl–W–O": [85, 86, 87, 91, 92, 94, 177], "O–W–O": [91, 96, 168]}, "centre's_charge_e": {"intrinsic": 1.72, "Bader": 2.95}, "dipole_moment_D": 3.16, "highest_filled_level_eV": -7.81, "orbital_gap_eV": 4.59, "zero_point_energy_kJ_per_mol": 787.9, "entropy_at_298_K_J_per_mol_K": 671, "strongest_harmonic_infrared_bands_[cm⁻¹,km/mol]": [[628, 134], [1014, 344], [1024, 602], [1139, 448], [1193, 119]], "atoms_Å": "W 0.000 0.000 0.000; Cl -1.084 -1.945 -0.839; Cl -2.030 0.504 1.158; Cl 1.907 -0.599 -1.175; C -1.532 0.465 -3.643; C -1.926 0.904 -2.250; C -2.512 2.297 -2.195; O -0.774 0.867 -1.427; H -0.803 1.156 -4.071; H -1.098 -0.534 -3.617; H -2.413 0.447 -4.286; H -2.632 0.185 -1.821; H -3.431 2.335 -2.781; H -1.810 3.024 -2.610; H -2.746 2.571 -1.167; C 0.011 -1.436 3.764; C -0.031 -2.001 2.362; C 0.823 -3.234 2.173; O 0.422 -1.002 1.464; H -0.597 -0.534 3.829; H 1.037 -1.194 4.047; H -0.379 -2.171 4.469; H -1.066 -2.217 2.075; H 0.773 -3.577 1.140; H 1.864 -3.022 2.426; H 0.463 -4.033 2.824; C 2.150 3.322 -0.196; C 0.764 2.943 0.277; C 0.309 3.699 1.504; O 0.761 1.555 0.589; H 2.162 4.376 -0.479; H 2.881 3.166 0.599; H 2.440 2.725 -1.060; H 0.044 3.076 -0.538; H 0.239 4.764 1.276; H -0.669 3.345 1.829; H 1.021 3.563 2.320"}}, {"species": "WCl2(OiPr)3", "name": "dichlorotriisopropoxotungsten", "formula": "C9H21Cl2O3W", "spin": "doublet", "⟨S²⟩_in_ωB97M-V": 0.753, "starts_relaxed": {"by the learned potential": 72, "by DFT, until clearly higher": 3}, "in_PBE0-D3(BJ)": {"bonds_to_the_centre": [{"ligand": "Cl", "count": 1, "distances_Å": {"W–Cl": 2.328}, "bond_order": 0.76, "relaxed_force_constant_N_per_m": 210, "ligand's_intrinsic_charge_e": -0.42}, {"ligand": "Cl", "count": 1, "distances_Å": {"W–Cl": 2.396}, "bond_order": 0.64, "relaxed_force_constant_N_per_m": 154, "ligand's_intrinsic_charge_e": -0.48}, {"ligand": "OiPr", "count": 1, "distances_Å": {"W–O": 1.859}, "bond_order": 1.04, "relaxed_force_constant_N_per_m": 447, "ligand's_intrinsic_charge_e": -0.27}, {"ligand": "OiPr", "count": 2, "distances_Å": {"W–O": 1.831}, "bond_order": 1.06, "relaxed_force_constant_N_per_m": 448, "ligand's_intrinsic_charge_e": -0.23}], "angles_degrees": {"Cl–W–Cl": [175], "Cl–W–O": [86, 92, 93], "O–W–O": [110, 139]}, "centre's_charge_e": {"intrinsic": 1.63, "Bader": 2.64}, "centre's_intrinsic_spin_population": 0.85, "dipole_moment_D": 2.87, "highest_filled_level_eV": -5.44, "orbital_gap_eV": 3.03, "zero_point_energy_kJ_per_mol": 781.5, "entropy_at_298_K_J_per_mol_K": 657, "strongest_harmonic_infrared_bands_[cm⁻¹,km/mol]": [[608, 148], [1000, 306], [1023, 521], [1136, 229], [1193, 127]], "atoms_Å": "W 0.000 0.000 0.000; Cl -0.006 -1.821 1.451; Cl 0.212 1.894 -1.452; C -3.851 -0.331 -1.568; C -2.747 0.609 -1.139; C -3.245 1.753 -0.285; O -1.811 -0.167 -0.383; H -4.358 -0.746 -0.695; H -4.584 0.204 -2.175; H -3.447 -1.155 -2.157; H -2.232 1.006 -2.018; H -3.717 1.370 0.622; H -2.419 2.409 -0.004; H -3.978 2.346 -0.836; C 2.006 -2.027 -3.072; C 1.971 -0.749 -2.264; C 3.305 -0.395 -1.646; O 0.999 -0.903 -1.240; H 1.018 -2.255 -3.472; H 2.332 -2.863 -2.451; H 2.702 -1.921 -3.905; H 1.624 0.084 -2.886; H 3.631 -1.184 -0.965; H 4.060 -0.273 -2.424; H 3.232 0.544 -1.095; C 2.265 2.326 1.953; C 0.773 2.448 1.736; C 0.027 2.935 2.958; O 0.245 1.181 1.375; H 2.686 3.295 2.225; H 2.758 1.985 1.041; H 2.477 1.617 2.755; H 0.580 3.110 0.884; H 0.370 3.935 3.229; H -1.044 2.977 2.761; H 0.200 2.267 3.803"}}, {"species": "Cl", "name": "chlorine atom", "formula": "Cl", "smiles": "[Cl]", "spin": "doublet", "⟨S²⟩_in_ωB97M-V": 0.752}], "notes_on_the_results": {"doubts": ["Without the double hybrid the functionals' values of the reaction energy still span 46 kJ/mol, and no CCSD(T) decides between them."]}, "run_times": ["search over shapes, conformers and spins, with the learned potential OrbMol-v2, 2 runs (36 to 37 atoms): 427 to 522 s each on 4 vCPUs (AMD EPYC, Intel Xeon).", "PBE0-D3(BJ) relaxations and vibrations, in the DFT code, 2 runs (36 to 37 atoms): 1,289 to 7,148 s each on 16 vCPUs (AMD EPYC).", "single points in four functionals, with PBE0's charges and bond orders, in the DFT code, 2 runs (36 to 37 atoms): 399 to 657 s each on 16 vCPUs (AMD EPYC).", "PBE0-D3(BJ) relaxations and vibrations, in the DFT code (1 atoms): 5 s on 4 vCPUs (Intel Xeon).", "single points in four functionals, with PBE0's charges and bond orders, in the DFT code (1 atoms): 7 s on 4 vCPUs (Intel Xeon).", "PBE0 single points without and with spin–orbit coupling, in the DFT code, 2 runs (36 to 37 atoms): 44 to 287 s each on 16 vCPUs (AMD EPYC).", "PBE0 single points without and with spin–orbit coupling, in the DFT code (2 atoms): 3 s on 4 vCPUs (AMD EPYC).", "PBE0-D3(BJ) single points of the two unrelaxed fragments, in the DFT code (36 atoms): 46 s on 16 vCPUs (AMD EPYC)."]}